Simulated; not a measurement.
{"formula": "SrIn2O4", "space_group": "Pnma", "property": "point defect", "of": {"defect": "interstitial In"}, "method": {"name": "r²SCAN supercell at one k-point, searched from several starting structures in PBEsol, relaxed in VASP, given its energies by single points in our DFT code, corrected for its size, and set against HSE06's band edges, with VASP's changes of energy in a larger supercell of 168 atoms", "program": "VASP 6.6.1 for the supercells' structures, with our DFT code for their energies, our DFT code for the band edges and the permittivity, and pydefect 0.10.1 for the correction", "known_error": "This sort of defect wasn't checked systematically, but donors' levels deeper than 0.1 eV were 0.4 eV from measured ones on average, and anion vacancies' 0.6 eV; formation energies were 0.5 eV off for Schottky and Frenkel pairs, nearly all in halides, and a like calculation of neutral oxygen vacancies was 0.8 eV off; those tests had no larger supercell. All those tests but the oxygen vacancies' had VASP's energies for the supercells, and not our DFT code's. The cells weren't relaxed again in our DFT code, which would usually change the energies only slightly."}, "notes": ["Charges from +3 to +1 were calculated, in a supercell of 84 atoms whose images lie 9.8 Å apart. There, at one mean-value k-point, away from Γ, VASP relaxed 26 defect structures with PBEsol, and then, with r²SCAN, the best at each charge that the defect held. A relaxation stops, often at its first step in the second functional, once it is predicted to gain under 4 meV more in the first or 8 meV in the second, and that gain is counted. One that runs out of steps may have up to 50 meV left. The size correction (after Kumagai and Oba) uses a static permittivity of 12.5 to 14.5 by axis.", "The remaining notes are on the crystal's structure and ground state.", "The gap in r²SCAN is typically 20 to 30% too narrow, by our tests."], "caution": "Some of these results are doubtful; see the notes after them.", "values": {"host_band_gap_eV": 3.46, "stable_charges": [3, 1], "further_charges_may_be_stable": true, "transition_levels": [{"charges": "+3/+1", "above_valence_band_eV": 2.69, "below_conduction_band_eV": 0.77}], "formation_energy_with_fermi_level_at_valence_band_top_eV": {"+3": -2.81, "+1": 2.58}, "formation_energy_with_fermi_level_in_mid_gap_eV": 2.39, "growth_for_these_energies": {"favours_the_defect": "most", "chemical_potentials_from_elements_at_0_K_eV": {"In": 0.0}, "in_equilibrium_with": ["elemental In"]}, "opposite_growth": {"chemical_potentials_from_elements_at_0_K_eV": {"In": -3.22}, "in_equilibrium_with": ["O₂ gas at 1000 K and 1 bar", "solid SrO from the Materials Project"], "adds_to_formation_energy_eV": 3.22}}, "structure": {"cell": {"a": 9.85, "b": 3.276, "c": 11.531}, "sites": [["Sr", "4c", 0.2442, 0.25, 0.1526], ["In", "4c", 0.0695, 0.25, 0.3887], ["In", "4c", 0.0812, 0.25, 0.8939], ["O", "4c", 0.0805, 0.25, 0.5745], ["O", "4c", 0.2933, 0.25, 0.8334], ["O", "4c", 0.3792, 0.25, 0.5211], ["O", "4c", 0.4773, 0.25, 0.2828]], "relaxed_in": "r²SCAN", "starting_structure": "a measured one from the Crystallography Open Database"}, "ground_state": {"method": "r²SCAN", "program": "our DFT code", "energy_above_hull_meV_per_atom": 0, "magnetic_order": "none"}, "notes_on_the_results": {"notes": ["Aligned by the mean electrostatic potential, HSE06's valence-band top lies 0.72 eV below r²SCAN's, and its conduction-band bottom 0.15 eV above r²SCAN's, whose gap is 2.60 eV with the supercell's settings. Unless it is said below, a deep level stays put while those edges move, so its depth changes by that edge's shift.", "The formation energies and levels are from single points in our DFT code with r²SCAN, at the same k-point, on the structures that VASP relaxed: the perfect cell's and the defect's at charges of +3, +2 and +1. The elements' energies are our DFT code's too, as the chemical potentials are. The structures, the spins, the orbitals that decide which states count, the trapped electron's binding, the band masses and the changes in the larger supercell are VASP's. So are r²SCAN's own gap and band edges above.", "With r²SCAN, VASP also relaxed the states that are stable or nearly so in a larger supercell, of 168 atoms whose images lie 13.9 Å apart, and corrected them likewise. That changed their energies by −0.17 eV at +3 and −0.16 eV at +1. The results include those changes, while the structures and any other state's energy are the first cell's. Counting from the valence-band top, the first cell alone gave (+3/+1) unsettled at 2.69 eV; (+1/0) shallow, about 0.021 eV from the conduction-band bottom by a hydrogen-like model. Not all of that is settled. A still larger cell might move the formation energy by up to as much again, either way.", "The level (+3/+1) is where those two charges cross, but the charge +2 may be stable between them, since the search for a trapped electron found only one that has at most a quarter of its orbital on any one atom, and whose depth this method can't give. Such a carrier can still be a small polaron that one atom shares with its neighbours. By r²SCAN or r²SCAN+rVV10, with the self-interaction taken out, most that we examined had over two thirds of their orbital on seven atoms. The charge of +1 may not be stable at all, since the state at a charge of +2 may lie lower.", "At a charge of +3, it has 5 O at 2.02 to 2.15 Å, and one Sr atom has moved 0.8 Å away from it. At a charge of +1, it has 4 O at 2.04 to 2.21 Å, and 2 In atoms have moved 0.9 Å away from it.", "No run was made at a negative charge, since the search stops where PBEsol shows no level of the defect's own for more electrons, so such a state isn't ruled out.", "These further numbers aren't settled. A state at a charge of +2 isn't counted, since a carrier might trap itself more deeply. If it is counted, then by r²SCAN's own states, at +3, +2 and +1, the metastable (+3/+2) lies 0.04 eV below the conduction-band bottom. A carrier in a wide orbital is counted from its band edge there, and moves with it from r²SCAN to HSE06. The energy of an electron in a wide orbital depends on the cell. At its one k-point, the perfect crystal's lowest empty level lies 0.71 eV above the conduction-band bottom. At a charge of +2 the search for a trapped electron found one that is bound by 0.74 eV, but only 16% of it lies on its leading atom. The distortion that traps the electron costs 0.89 eV, so that its light would peak at 1.83 eV.", "No charge more negative than +1 was calculated. The defect may rearrange again to take more carriers, so which of those are stable isn't known.", "These numbers aren't settled, and are only for information. With the Fermi level at the valence-band top, the formation energy came out at 6.02 eV at a charge of 0. Counted from the valence-band top, the runs put the level (+1/0) at 3.44 eV.", "O₂ is taken as no richer than at 1000 K and 1 bar, and all else is at 0 K. With the Fermi level less than 0.94 eV above the valence-band top its energy is below zero, so it would form until it had pushed the Fermi level back.", "The size correction reaches 1.9 eV in the first supercell, so the energy at a charge of +3 is less sure. Only its likeliest places were calculated, so a lower one may have been missed. Only the nearest neighbours are listed, so longer bonds may be left out. HSE06 often makes so wide a gap too narrow, by a few tenths of an eV or, in the widest, by over 2 eV, so levels may lie further from one edge or both than is given, and one just inside the true gap may be missed. The edges' error also passes into the formation energies of charged states, and of those with a shallow or localised carrier."]}, "run_times": {"this_property": ["Our DFT code, r²SCAN single point, 5 runs: from 14 s (28 atoms, 24 k-points) to 1.7 min (85 atoms, 1 k-point, spin-polarised, charged cell) on 4 vCPUs (Intel Xeon), summing to 4.5 min.", "Our DFT code, HSE06 single point with band energies (28 atoms, 24 k-points, bands at 7 k-points): 2.5 min on 16 vCPUs (AMD EPYC).", "Our DFT code, r²SCAN single point with band energies (28 atoms, 81 k-points, bands at 4 k-points): 41 s on 4 vCPUs (Intel Xeon Platinum 8259CL).", "Our DFT code, r²SCAN DFPT Γ-point phonons, permittivity and Born charges with their ground state (28 atoms, 48 k-points, further k-points of its own for the field's response): 22 min on 4 vCPUs (Intel Xeon Platinum 8259CL).", "pydefect, finite-size charge corrections, 39 runs: 2 to 5 s each on 4 vCPUs (AMD EPYC), summing to 1.7 min.", "Its runs, timed or not, include those on the perfect crystal, and any on an element, but not those behind its hull of competing phases."]}}